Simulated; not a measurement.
{"formula": "Bi2Mo3O10(TeO3)2", "space_group": "C2/c", "property": "relaxed structure and formation energy", "method": {"name": "r²SCAN", "program": "dft", "known_error": "On oxides and halides in our tests, it missed measured formation enthalpies by 0.07 eV per atom and volumes by 1% on average. Its competing phases and elements may have used any of our builds. Put on one zero, their energies agreed within 0.13 meV per atom in nine of ten, but about one magnetic run in fifty ended in another state."}, "notes": ["A learned potential took the relaxation's first steps, and DFT finished it. No distortion of lower symmetry was looked for, except any that an order of spins or orbitals brings, so the crystal may be unstable against one.", "The values with spin–orbit coupling rest on a further run, with no atom moved. All the others leave it out. In our tests on four compounds of Pb, formation energies lay 0.12 eV per atom below measured enthalpies on average without the coupling, and 0.03 below with it.", "The hull is built from a list of measured and predicted phases of these elements, in the same method. Most of those were relaxed by a learned potential and then loosely by DFT, which in a few left the potential's cell as it was.", "In our tests the cohesive energies of 22 transition metals missed by 0.4 eV per atom on average, and a compound carries its elements' errors in proportion.", "Without spin–orbit coupling, which lowers free atoms of Tl, Pb, Bi and Po, the cohesive energy is too high.", "A label such as Mo1 counts that element's sites, in the structure's order.", "Our list of phases has no other structure of this formula, so none was compared."], "structure": {"cell": {"a": 21.214, "b": 5.632, "c": 12.935, "beta": 123.95}, "sites": [["Bi", "8f", 0.2193, 0.1871, 0.3418], ["Mo", "4e", 0, 0.3568, 0.25], ["Mo", "8f", 0.1294, 0.1519, 0.9677], ["Te", "8f", 0.0941, 0.2994, 0.6572], ["O", "8f", 0.0437, 0.3322, 0.8777], ["O", "8f", 0.0453, 0.1646, 0.3754], ["O", "8f", 0.087, 0.4249, 0.2435], ["O", "8f", 0.1207, 0.1059, 0.7939], ["O", "8f", 0.1266, 0.065, 0.098], ["O", "8f", 0.1934, 0.3961, 0.7182], ["O", "8f", 0.1943, 0.1164, 0.49], ["O", "8f", 0.1977, 0.3723, 0.0299]], "relaxed_in": "r²SCAN", "before_relaxation": {"source": "a guess, made by putting other elements into another crystal's structure, and relaxing or resizing it with learned potentials", "space_group": "C2/c", "cell": {"a": 21.233, "b": 5.645, "c": 12.922, "beta": 124.04}, "sites": [["Bi", "8f", 0.2177, 0.193, 0.3391], ["Mo", "4e", 0, 0.3637, 0.25], ["Mo", "8f", 0.13, 0.1489, 0.9686], ["Te", "8f", 0.0949, 0.2959, 0.6564], ["O", "8f", 0.0434, 0.3245, 0.8775], ["O", "8f", 0.0454, 0.1722, 0.3759], ["O", "8f", 0.0875, 0.4291, 0.2446], ["O", "8f", 0.1217, 0.1024, 0.7945], ["O", "8f", 0.1281, 0.0599, 0.1002], ["O", "8f", 0.1944, 0.398, 0.719], ["O", "8f", 0.1952, 0.1151, 0.4903], ["O", "8f", 0.1968, 0.3721, 0.0304]]}}, "values": {"formation_energy_eV_per_atom": -1.698, "energy_above_hull_meV_per_atom": 0, "cohesive_energy_eV_per_atom": 4.8, "band_gap_eV": 2.82, "gap_is_direct": false, "least_direct_gap_eV": 2.84, "density_g_per_cm3": 6.31, "volume_Å3_per_atom": 13.93, "magnetic_order": "none", "formation_energy_with_spin_orbit_eV_per_atom": -1.646, "band_gap_with_spin_orbit_eV": 2.75, "least_direct_gap_with_spin_orbit_eV": 2.79, "dimensions_of_bonding": 3, "is_polar": false, "nearest_neighbours_Å": {"Mo–O": 1.73, "Te–O": 1.87, "Bi–O": 2.21}, "neighbours": {"Bi": "8 O at 2.21 to 2.72 Å", "Mo1": "6 O (2 at 1.73, 2 at 1.93 and 2 at 2.22 Å) [MoO₆ octahedron, uneven bonds, angles 76 to 102°]", "Mo2": "6 O at 1.73 to 2.32 Å [MoO₆ octahedron, uneven bonds, angles 73 to 103°]", "Te": "4 O (3 at 1.87 to 1.97 and 1 at 2.42 Å) [TeO₃ trigonal pyramid]", "O1 and O2": "2 Mo (1 at 1.73 to 1.82 and 1 at 2.22 to 2.32 Å) (140 to 146° apart)", "O3": "1 Mo at 1.93 Å, 1 Te at 1.97 Å (Mo–O–Te 124°) and 1 Bi at 2.70 Å", "O4": "1 Te at 1.88 Å, 1 Mo at 2.17 Å (Te–O–Mo 136°) and 1 Bi at 2.46 Å", "O5": "1 Mo at 1.79 Å, 1 Te at 2.42 Å (Mo–O–Te 134°) and 1 Bi at 2.71 Å", "O6": "1 Te at 1.87 Å and 2 Bi at 2.42 and 2.72 Å", "O7": "1 Mo at 1.95 Å and 2 Bi at 2.21 and 2.29 Å", "O8": "1 Mo at 1.73 Å and 1 Bi at 2.39 Å (Mo–O–Bi 163°)"}, "shortest_distances_of_other_pairs_Å": {"Bi–Bi": 3.61, "Bi–Mo": 3.66, "Mo–Mo": 3.81}, "lowest_mixture_of_other_formulas": [{"formula": "Bi2Mo2O7(TeO3)2", "space_group": "P-1", "share_of_atoms": 0.826, "formation_energy_eV_per_atom": -1.612, "structure_is_by_analogy": true}, {"formula": "MoO3", "space_group": "P2_1/c", "share_of_atoms": 0.174, "formation_energy_eV_per_atom": -2.069, "structure_is_from": "the Materials Project"}], "energy_above_that_mixture_meV_per_atom": -6}, "notes_on_the_results": {"notes": ["Through its 8 O, Bi shares edges with 1 Bi, 1 Mo and 2 Te, and corners with 2 Bi, 4 Mo and 1 Te. Through its 6 O, Mo1 shares corners with 2 Bi, 4 Mo (Mo–O–Mo 140 to 146°) and 2 Te. Through its 6 O, Mo2 shares an edge with 1 Bi, and corners with 3 Bi, 2 Mo (Mo–O–Mo 140 to 146°) and 2 Te. Through its 4 O, Te shares edges with 2 Bi, and corners with 1 Bi and 3 Mo.", "The formation energy is relative to rhombohedral Bi, bcc Mo, trigonal Te and O₂ molecules.", "The MoO₃ in the mixture lies 28 meV per atom below a measured form, which is in space group Pnma (COD 9014987).", "The relaxed crystal is itself among the listed phases, one built by analogy with a form of Bi₂W₃Te₂O₁₆.", "No moments survive from a start with parallel spins.", "The band gap is indirect, from Γ to a point near k = (1, 0.2, 0). The least direct gap lies at Γ. Here k is in the reciprocal axes of the conventional cell.", "Without spin–orbit coupling, a wide gap in r²SCAN of an oxide of Bi is typically within about 10% of the measured edge of absorption."]}, "run_times": {"relaxation_and_ground_state": ["The learned potential PET-MAD, first guess at the structure, which DFT may not use (46 atoms): 21 s on 4 vCPUs (Intel Xeon).", "r²SCAN single point, 2 runs (46 atoms): 21 s (60 k-points) and 22 s (24 k-points, spin-polarised) on 16 vCPUs (Intel Xeon).", "r²SCAN single point (46 atoms, 16 k-points): 13 s on 4 vCPUs (AMD EPYC).", "r²SCAN relaxation (46 atoms, 24 k-points, 9 steps): 49 s on 16 vCPUs (Intel Xeon).", "r²SCAN single point with band energies, 2 runs (46 atoms, 24 k-points): 14 s (bands at 19 k-points) and 18 s (bands at 35 k-points) on 16 vCPUs (AMD EPYC).", "r²SCAN+SOC single point with band energies (46 atoms, 16 k-points, bands at 12 k-points): 2.5 min on 16 vCPUs (Intel Xeon).", "Together these used 75 vCPU-minutes."]}}